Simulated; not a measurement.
{"series": "A molecule breaks one of a surface atom's bonds (the etchant: ClF; the proton's relay: none; the atom's end groups: F; the atom's bonds to the solid: 3; the kind of bond: one to the solid)", "what_changes": "the surface and its site, and where an atom has unlike bonds the one that breaks", "about": "These values are gathered from the members' own records, and the series may have further members that aren't given here. A pair of members is compared in the methods that have both. The methods disagree on it if two put it in opposite orders, each by more than any stated margin, and it's otherwise too close to tell if one is within that margin. Signs are counted likewise. A percentage is null where the mean size is within the margin. Agreement between methods doesn't show that they're right.", "quantities": [{"quantity": "the barrier from the lowest earlier minimum on the surface to the saddle, in eV", "methods_and_checks": ["Plane-wave PAW DFT on slabs in VASP 6.6.1, with no zero-point terms. A learned potential proposed the structures, r²SCAN+rVV10 converged them, and any other method is a single point on those. Where 17 saddles from the same search were set against experiments, mostly for small molecules on silicon and metals, r²SCAN+rVV10's energy from the gas was off by 0.38 eV on average (70% of their mean size), and too low in 16. Against seven measured activation energies of eliminations from silanes, halodisilanes and germanes in the gas, r²SCAN+rVV10 with zero-point terms was off by 0.18 eV on average (8%), and missed our mark on the changes between like reactions (0.28 eV off, or about 100% of their mean size). On those molecules ωB97M-V (7%) and CCSD(T) (5%) met our marks. The highest step of one atom's removal didn't predict the measured activation energies of eight whole etches of Si and SiO₂, and missed our mark. Three of those, all by halogens or their atoms, had a stage for which no path to a stable product was found, and the other five were off by 0.8 eV on average (about 80%). These checks, and any counts of repeated searches, are from calculations in our DFT code, another code. The quickest 26 of 28 steps that were searched afresh in both codes had the same sort of outcome, though in one a search found only a part of the path. Their r²SCAN+rVV10 barriers and other energies differed by a mean 0.018 eV (under 2%), and by at most 0.05 eV but for two reaction energies (0.13 and 0.28 eV), whose searches probably found different products. The other 2 weren't compared. RPBE has no dispersion term, so can put a state that dispersion binds, as it does a large adsorbed molecule, far too high. The methods' agreement is therefore also counted without it. A value “on a cluster” is a hybrid's on the slab, corrected to the named method on a cluster that is cut from it, and so isn't independent of that hybrid's."], "members": [{"member": "Si(100)-(2×1), with one F on each dimer atom; site 1; (*Si)₂(*SiF)SiF; bond to *Si (a back bond)", "note": "Its own record lists a doubt.", "r²SCAN+rVV10": 0.39, "HSE06-D3(BJ)": 0.7, "rev-vdW-DF2": 0.24, "RPBE": 0.47, "ωB97M-V on a cluster": 0.98}, {"member": "Si(100)-(2×1), with one F on each dimer atom; site 1; (*Si)₂(*SiF)SiF; bond to *SiF (a dimer bond)", "note": "Its own record lists a doubt. A search for the etchant's first reaction there has a record of its own. Its path was found by leading the etchant in along one line, and a free one may react elsewhere first. Its molecule's second half binds only later, and may well land elsewhere.", "r²SCAN+rVV10": 0.32, "HSE06-D3(BJ)": 0.4, "rev-vdW-DF2": 0.28, "RPBE": 0.37, "ωB97M-V on a cluster": 0.47}], "agreement": {"margin": 0.03, "all methods but RPBE and ωB97M-V on a cluster": {"on_each_member's_sign": {"agree": 2, "disagree": 0}, "on_each_pair's_order": {"agree": 0, "disagree": 1}}, "all methods": {"on_each_member's_sign": {"agree": 2, "disagree": 0}, "on_each_pair's_order": {"agree": 0, "disagree": 1}}, "HSE06-D3(BJ) against r²SCAN+rVV10": {"on_each_member's_sign": {"agree": 2, "disagree": 0}, "on_each_pair's_order": {"agree": 1, "disagree": 0}, "mean_difference": 0.195, "mean_absolute_difference_as_percent_of_the_mean_size": 54.9, "mean_absolute_difference_in_changes_between_members_as_percent_of_their_mean_size": 328.6}, "rev-vdW-DF2 against r²SCAN+rVV10": {"on_each_member's_sign": {"agree": 2, "disagree": 0}, "on_each_pair's_order": {"agree": 0, "disagree": 1}, "mean_difference": -0.095, "mean_absolute_difference_as_percent_of_the_mean_size": 26.8, "mean_absolute_difference_in_changes_between_members_as_percent_of_their_mean_size": 157.1}, "RPBE against r²SCAN+rVV10": {"on_each_member's_sign": {"agree": 2, "disagree": 0}, "on_each_pair's_order": {"agree": 1, "disagree": 0}, "mean_difference": 0.065, "mean_absolute_difference_as_percent_of_the_mean_size": 18.3, "mean_absolute_difference_in_changes_between_members_as_percent_of_their_mean_size": 42.9}, "ωB97M-V on a cluster against r²SCAN+rVV10": {"on_each_member's_sign": {"agree": 2, "disagree": 0}, "on_each_pair's_order": {"agree": 1, "disagree": 0}, "mean_difference": 0.37, "mean_absolute_difference_as_percent_of_the_mean_size": 104.2, "mean_absolute_difference_in_changes_between_members_as_percent_of_their_mean_size": 628.6}}}, {"quantity": "the largest rise on the whole way from the reactants to the products, any desorption included, in eV", "methods_and_checks": ["Plane-wave PAW DFT on slabs in VASP 6.6.1, with no zero-point terms. A learned potential proposed the structures, r²SCAN+rVV10 converged them, and any other method is a single point on those. Where 17 saddles from the same search were set against experiments, mostly for small molecules on silicon and metals, r²SCAN+rVV10's energy from the gas was off by 0.38 eV on average (70% of their mean size), and too low in 16. Against seven measured activation energies of eliminations from silanes, halodisilanes and germanes in the gas, r²SCAN+rVV10 with zero-point terms was off by 0.18 eV on average (8%), and missed our mark on the changes between like reactions (0.28 eV off, or about 100% of their mean size). On those molecules ωB97M-V (7%) and CCSD(T) (5%) met our marks. The highest step of one atom's removal didn't predict the measured activation energies of eight whole etches of Si and SiO₂, and missed our mark. Three of those, all by halogens or their atoms, had a stage for which no path to a stable product was found, and the other five were off by 0.8 eV on average (about 80%). These checks, and any counts of repeated searches, are from calculations in our DFT code, another code. The quickest 26 of 28 steps that were searched afresh in both codes had the same sort of outcome, though in one a search found only a part of the path. Their r²SCAN+rVV10 barriers and other energies differed by a mean 0.018 eV (under 2%), and by at most 0.05 eV but for two reaction energies (0.13 and 0.28 eV), whose searches probably found different products. The other 2 weren't compared. RPBE has no dispersion term, so can put a state that dispersion binds, as it does a large adsorbed molecule, far too high. The methods' agreement is therefore also counted without it. A value “on a cluster” is a hybrid's on the slab, corrected to the named method on a cluster that is cut from it, and so isn't independent of that hybrid's."], "members": [{"member": "Si(100)-(2×1), with one F on each dimer atom; site 1; (*Si)₂(*SiF)SiF; bond to *Si (a back bond)", "note": "Its own record lists a doubt.", "r²SCAN+rVV10": 0.39, "HSE06-D3(BJ)": 0.7, "rev-vdW-DF2": 0.24, "RPBE": 0.65, "ωB97M-V on a cluster": 0.98}, {"member": "Si(100)-(2×1), with one F on each dimer atom; site 1; (*Si)₂(*SiF)SiF; bond to *SiF (a dimer bond)", "note": "Its own record lists a doubt. A search for the etchant's first reaction there has a record of its own. Its path was found by leading the etchant in along one line, and a free one may react elsewhere first. Its molecule's second half binds only later, and may well land elsewhere.", "r²SCAN+rVV10": 0.32, "HSE06-D3(BJ)": 0.4, "rev-vdW-DF2": 0.28, "RPBE": 0.56, "ωB97M-V on a cluster": 0.47}], "agreement": {"margin": 0.03, "all methods but RPBE and ωB97M-V on a cluster": {"on_each_member's_sign": {"agree": 2, "disagree": 0}, "on_each_pair's_order": {"agree": 0, "disagree": 1}}, "all methods": {"on_each_member's_sign": {"agree": 2, "disagree": 0}, "on_each_pair's_order": {"agree": 0, "disagree": 1}}, "HSE06-D3(BJ) against r²SCAN+rVV10": {"on_each_member's_sign": {"agree": 2, "disagree": 0}, "on_each_pair's_order": {"agree": 1, "disagree": 0}, "mean_difference": 0.195, "mean_absolute_difference_as_percent_of_the_mean_size": 54.9, "mean_absolute_difference_in_changes_between_members_as_percent_of_their_mean_size": 328.6}, "rev-vdW-DF2 against r²SCAN+rVV10": {"on_each_member's_sign": {"agree": 2, "disagree": 0}, "on_each_pair's_order": {"agree": 0, "disagree": 1}, "mean_difference": -0.095, "mean_absolute_difference_as_percent_of_the_mean_size": 26.8, "mean_absolute_difference_in_changes_between_members_as_percent_of_their_mean_size": 157.1}, "RPBE against r²SCAN+rVV10": {"on_each_member's_sign": {"agree": 2, "disagree": 0}, "on_each_pair's_order": {"agree": 1, "disagree": 0}, "mean_difference": 0.25, "mean_absolute_difference_as_percent_of_the_mean_size": 70.4, "mean_absolute_difference_in_changes_between_members_as_percent_of_their_mean_size": 28.6}, "ωB97M-V on a cluster against r²SCAN+rVV10": {"on_each_member's_sign": {"agree": 2, "disagree": 0}, "on_each_pair's_order": {"agree": 1, "disagree": 0}, "mean_difference": 0.37, "mean_absolute_difference_as_percent_of_the_mean_size": 104.2, "mean_absolute_difference_in_changes_between_members_as_percent_of_their_mean_size": 628.6}}}, {"quantity": "the saddle's energy from the gas, in eV", "methods_and_checks": ["Plane-wave PAW DFT on slabs in VASP 6.6.1, with no zero-point terms. A learned potential proposed the structures, r²SCAN+rVV10 converged them, and any other method is a single point on those. Where 17 saddles from the same search were set against experiments, mostly for small molecules on silicon and metals, r²SCAN+rVV10's energy from the gas was off by 0.38 eV on average (70% of their mean size), and too low in 16. Against seven measured activation energies of eliminations from silanes, halodisilanes and germanes in the gas, r²SCAN+rVV10 with zero-point terms was off by 0.18 eV on average (8%), and missed our mark on the changes between like reactions (0.28 eV off, or about 100% of their mean size). On those molecules ωB97M-V (7%) and CCSD(T) (5%) met our marks. The highest step of one atom's removal didn't predict the measured activation energies of eight whole etches of Si and SiO₂, and missed our mark. Three of those, all by halogens or their atoms, had a stage for which no path to a stable product was found, and the other five were off by 0.8 eV on average (about 80%). These checks, and any counts of repeated searches, are from calculations in our DFT code, another code. The quickest 26 of 28 steps that were searched afresh in both codes had the same sort of outcome, though in one a search found only a part of the path. Their r²SCAN+rVV10 barriers and other energies differed by a mean 0.018 eV (under 2%), and by at most 0.05 eV but for two reaction energies (0.13 and 0.28 eV), whose searches probably found different products. The other 2 weren't compared. RPBE has no dispersion term, so can put a state that dispersion binds, as it does a large adsorbed molecule, far too high. The methods' agreement is therefore also counted without it. A value “on a cluster” is a hybrid's on the slab, corrected to the named method on a cluster that is cut from it, and so isn't independent of that hybrid's."], "members": [{"member": "Si(100)-(2×1), with one F on each dimer atom; site 1; (*Si)₂(*SiF)SiF; bond to *Si (a back bond)", "note": "Its own record lists a doubt.", "r²SCAN+rVV10": 0.07, "HSE06-D3(BJ)": 0.47, "rev-vdW-DF2": -0.02, "RPBE": 0.65, "ωB97M-V on a cluster": 0.73}, {"member": "Si(100)-(2×1), with one F on each dimer atom; site 1; (*Si)₂(*SiF)SiF; bond to *SiF (a dimer bond)", "note": "Its own record lists a doubt. A search for the etchant's first reaction there has a record of its own. Its path was found by leading the etchant in along one line, and a free one may react elsewhere first. Its molecule's second half binds only later, and may well land elsewhere.", "r²SCAN+rVV10": 0.0, "HSE06-D3(BJ)": 0.17, "rev-vdW-DF2": 0.02, "RPBE": 0.56, "ωB97M-V on a cluster": 0.24}], "agreement": {"margin": 0.03, "all methods but RPBE and ωB97M-V on a cluster": {"on_each_member's_sign": {"agree": 0, "disagree": 0, "too_close_to_tell": 2}, "on_each_pair's_order": {"agree": 0, "disagree": 1}}, "all methods": {"on_each_member's_sign": {"agree": 0, "disagree": 0, "too_close_to_tell": 2}, "on_each_pair's_order": {"agree": 0, "disagree": 1}}, "HSE06-D3(BJ) against r²SCAN+rVV10": {"on_each_member's_sign": {"agree": 1, "disagree": 0, "too_close_to_tell": 1}, "on_each_pair's_order": {"agree": 1, "disagree": 0}, "mean_difference": 0.285, "mean_absolute_difference_as_percent_of_the_mean_size": 814.3, "mean_absolute_difference_in_changes_between_members_as_percent_of_their_mean_size": 328.6}, "rev-vdW-DF2 against r²SCAN+rVV10": {"on_each_member's_sign": {"agree": 0, "disagree": 0, "too_close_to_tell": 2}, "on_each_pair's_order": {"agree": 0, "disagree": 1}, "mean_difference": -0.035, "mean_absolute_difference_as_percent_of_the_mean_size": 157.1, "mean_absolute_difference_in_changes_between_members_as_percent_of_their_mean_size": 157.1}, "RPBE against r²SCAN+rVV10": {"on_each_member's_sign": {"agree": 1, "disagree": 0, "too_close_to_tell": 1}, "on_each_pair's_order": {"agree": 1, "disagree": 0}, "mean_difference": 0.57, "mean_absolute_difference_as_percent_of_the_mean_size": 1628.6, "mean_absolute_difference_in_changes_between_members_as_percent_of_their_mean_size": 28.6}, "ωB97M-V on a cluster against r²SCAN+rVV10": {"on_each_member's_sign": {"agree": 1, "disagree": 0, "too_close_to_tell": 1}, "on_each_pair's_order": {"agree": 1, "disagree": 0}, "mean_difference": 0.45, "mean_absolute_difference_as_percent_of_the_mean_size": 1285.7, "mean_absolute_difference_in_changes_between_members_as_percent_of_their_mean_size": 600.0}}}, {"quantity": "the adsorption energy, in eV", "methods_and_checks": ["Plane-wave PAW DFT on slabs in VASP 6.6.1, with no zero-point terms. A learned potential proposed the structures, r²SCAN+rVV10 converged them, and any other method is a single point on those. Where 17 saddles from the same search were set against experiments, mostly for small molecules on silicon and metals, r²SCAN+rVV10's energy from the gas was off by 0.38 eV on average (70% of their mean size), and too low in 16. Against seven measured activation energies of eliminations from silanes, halodisilanes and germanes in the gas, r²SCAN+rVV10 with zero-point terms was off by 0.18 eV on average (8%), and missed our mark on the changes between like reactions (0.28 eV off, or about 100% of their mean size). On those molecules ωB97M-V (7%) and CCSD(T) (5%) met our marks. The highest step of one atom's removal didn't predict the measured activation energies of eight whole etches of Si and SiO₂, and missed our mark. Three of those, all by halogens or their atoms, had a stage for which no path to a stable product was found, and the other five were off by 0.8 eV on average (about 80%). These checks, and any counts of repeated searches, are from calculations in our DFT code, another code. The quickest 26 of 28 steps that were searched afresh in both codes had the same sort of outcome, though in one a search found only a part of the path. Their r²SCAN+rVV10 barriers and other energies differed by a mean 0.018 eV (under 2%), and by at most 0.05 eV but for two reaction energies (0.13 and 0.28 eV), whose searches probably found different products. The other 2 weren't compared. RPBE has no dispersion term, so can put a state that dispersion binds, as it does a large adsorbed molecule, far too high. The methods' agreement is therefore also counted without it. A value “on a cluster” is a hybrid's on the slab, corrected to the named method on a cluster that is cut from it, and so isn't independent of that hybrid's."], "members": [{"member": "Si(100)-(2×1), with one F on each dimer atom; site 1; (*Si)₂(*SiF)SiF; bond to *Si (a back bond)", "note": "Its own record lists a doubt.", "r²SCAN+rVV10": -0.32, "HSE06-D3(BJ)": -0.23, "rev-vdW-DF2": -0.26, "RPBE": 0.18, "ωB97M-V on a cluster": -0.25}, {"member": "Si(100)-(2×1), with one F on each dimer atom; site 1; (*Si)₂(*SiF)SiF; bond to *SiF (a dimer bond)", "note": "Its own record lists a doubt. A search for the etchant's first reaction there has a record of its own.", "r²SCAN+rVV10": -0.32, "HSE06-D3(BJ)": -0.23, "rev-vdW-DF2": -0.26, "RPBE": 0.18, "ωB97M-V on a cluster": -0.24}], "agreement": {"margin": 0.03, "all methods but RPBE and ωB97M-V on a cluster": {"on_each_member's_sign": {"agree": 2, "disagree": 0}, "on_each_pair's_order": {"agree": 0, "disagree": 0, "too_close_to_tell": 1}}, "all methods": {"on_each_member's_sign": {"agree": 0, "disagree": 2}, "on_each_pair's_order": {"agree": 0, "disagree": 0, "too_close_to_tell": 1}}, "HSE06-D3(BJ) against r²SCAN+rVV10": {"on_each_member's_sign": {"agree": 2, "disagree": 0}, "on_each_pair's_order": {"agree": 0, "disagree": 0, "too_close_to_tell": 1}, "mean_difference": 0.09, "mean_absolute_difference_as_percent_of_the_mean_size": 28.1, "mean_absolute_difference_in_changes_between_members_as_percent_of_their_mean_size": null}, "rev-vdW-DF2 against r²SCAN+rVV10": {"on_each_member's_sign": {"agree": 2, "disagree": 0}, "on_each_pair's_order": {"agree": 0, "disagree": 0, "too_close_to_tell": 1}, "mean_difference": 0.06, "mean_absolute_difference_as_percent_of_the_mean_size": 18.8, "mean_absolute_difference_in_changes_between_members_as_percent_of_their_mean_size": null}, "RPBE against r²SCAN+rVV10": {"on_each_member's_sign": {"agree": 0, "disagree": 2}, "on_each_pair's_order": {"agree": 0, "disagree": 0, "too_close_to_tell": 1}, "mean_difference": 0.5, "mean_absolute_difference_as_percent_of_the_mean_size": 156.2, "mean_absolute_difference_in_changes_between_members_as_percent_of_their_mean_size": null}, "ωB97M-V on a cluster against r²SCAN+rVV10": {"on_each_member's_sign": {"agree": 2, "disagree": 0}, "on_each_pair's_order": {"agree": 0, "disagree": 0, "too_close_to_tell": 1}, "mean_difference": 0.075, "mean_absolute_difference_as_percent_of_the_mean_size": 23.4, "mean_absolute_difference_in_changes_between_members_as_percent_of_their_mean_size": null}}}, {"quantity": "the reaction energy, in eV", "methods_and_checks": ["Plane-wave PAW DFT on slabs in VASP 6.6.1, with no zero-point terms. A learned potential proposed the structures, r²SCAN+rVV10 converged them, and any other method is a single point on those. Where 17 saddles from the same search were set against experiments, mostly for small molecules on silicon and metals, r²SCAN+rVV10's energy from the gas was off by 0.38 eV on average (70% of their mean size), and too low in 16. Against seven measured activation energies of eliminations from silanes, halodisilanes and germanes in the gas, r²SCAN+rVV10 with zero-point terms was off by 0.18 eV on average (8%), and missed our mark on the changes between like reactions (0.28 eV off, or about 100% of their mean size). On those molecules ωB97M-V (7%) and CCSD(T) (5%) met our marks. The highest step of one atom's removal didn't predict the measured activation energies of eight whole etches of Si and SiO₂, and missed our mark. Three of those, all by halogens or their atoms, had a stage for which no path to a stable product was found, and the other five were off by 0.8 eV on average (about 80%). These checks, and any counts of repeated searches, are from calculations in our DFT code, another code. The quickest 26 of 28 steps that were searched afresh in both codes had the same sort of outcome, though in one a search found only a part of the path. Their r²SCAN+rVV10 barriers and other energies differed by a mean 0.018 eV (under 2%), and by at most 0.05 eV but for two reaction energies (0.13 and 0.28 eV), whose searches probably found different products. The other 2 weren't compared. RPBE has no dispersion term, so can put a state that dispersion binds, as it does a large adsorbed molecule, far too high. The methods' agreement is therefore also counted without it. A value “on a cluster” is a hybrid's on the slab, corrected to the named method on a cluster that is cut from it, and so isn't independent of that hybrid's."], "members": [{"member": "Si(100)-(2×1), with one F on each dimer atom; site 1; (*Si)₂(*SiF)SiF; bond to *Si (a back bond)", "note": "Its own record lists a doubt.", "r²SCAN+rVV10": -4.05, "HSE06-D3(BJ)": -3.78, "rev-vdW-DF2": -3.73, "RPBE": -2.87, "ωB97M-V on a cluster": -3.98}, {"member": "Si(100)-(2×1), with one F on each dimer atom; site 1; (*Si)₂(*SiF)SiF; bond to *SiF (a dimer bond)", "note": "Its own record lists a doubt. A search for the etchant's first reaction there has a record of its own.", "r²SCAN+rVV10": -5.64, "HSE06-D3(BJ)": -5.36, "rev-vdW-DF2": -5.14, "RPBE": -4.38, "ωB97M-V on a cluster": -5.55}], "agreement": {"margin": 0.03, "all methods but RPBE and ωB97M-V on a cluster": {"on_each_member's_sign": {"agree": 2, "disagree": 0}, "on_each_pair's_order": {"agree": 1, "disagree": 0}}, "all methods": {"on_each_member's_sign": {"agree": 2, "disagree": 0}, "on_each_pair's_order": {"agree": 1, "disagree": 0}}, "HSE06-D3(BJ) against r²SCAN+rVV10": {"on_each_member's_sign": {"agree": 2, "disagree": 0}, "on_each_pair's_order": {"agree": 1, "disagree": 0}, "mean_difference": 0.275, "mean_absolute_difference_as_percent_of_the_mean_size": 5.7, "mean_absolute_difference_in_changes_between_members_as_percent_of_their_mean_size": 0.6}, "rev-vdW-DF2 against r²SCAN+rVV10": {"on_each_member's_sign": {"agree": 2, "disagree": 0}, "on_each_pair's_order": {"agree": 1, "disagree": 0}, "mean_difference": 0.41, "mean_absolute_difference_as_percent_of_the_mean_size": 8.5, "mean_absolute_difference_in_changes_between_members_as_percent_of_their_mean_size": 11.3}, "RPBE against r²SCAN+rVV10": {"on_each_member's_sign": {"agree": 2, "disagree": 0}, "on_each_pair's_order": {"agree": 1, "disagree": 0}, "mean_difference": 1.22, "mean_absolute_difference_as_percent_of_the_mean_size": 25.2, "mean_absolute_difference_in_changes_between_members_as_percent_of_their_mean_size": 5.0}, "ωB97M-V on a cluster against r²SCAN+rVV10": {"on_each_member's_sign": {"agree": 2, "disagree": 0}, "on_each_pair's_order": {"agree": 1, "disagree": 0}, "mean_difference": 0.08, "mean_absolute_difference_as_percent_of_the_mean_size": 1.7, "mean_absolute_difference_in_changes_between_members_as_percent_of_their_mean_size": 1.3}}}]}